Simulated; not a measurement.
{"formula": "Tm2Ni3B6", "space_group": "Cmmm", "property": "magnetic ground state among collinear orders", "method": {"name": "r²SCAN", "program": "our DFT code", "known_error": "On metals of V to Ni other than oxides and halides in our tests, it told rightly whether a magnet has a net moment or is an antiferromagnet in 82 of 96, made strong magnets' net moments 14% too large on average, and gave moments to 13 of 22 that have no magnetic order. Its competing phases and elements may have used one too. Put on one zero, their energies agreed within 0.13 meV per atom in nine of ten, but about one magnetic run in fifty ended in another state."}, "notes": ["The moments are spins alone, and a site's is that within a sphere whose radius is about 0.4 of its atom's shortest bond.", "A label such as Ni1 counts that element's sites, in the structure's order.", "The polarisation is averaged over about 0.1 eV.", "Moments that are too large can reverse the polarisation's sign, as they do in iron.", "Tm is calculated as trivalent, with its 4f electrons held in the core, so their moment and levels are left out. Its PAW file is pslibrary's, regenerated with an added f projector that was set by agreement with VASP.", "In our tests r²SCAN made most magnetic metals' net moments too large, a few by over half. A weak moment can be several times too large, and even a large one may not be real."], "caution": "Some of these results are doubtful; see the notes after them.", "values": {"magnetic_order_without_4f_moments": "ferromagnetic", "kind_of_order_is_decided_in_this_method": true, "net_moment_without_4f_moments_μB_per_formula_unit": 0.5, "magnetisation_without_4f_moments_T": 0.052, "site_moments_without_4f_moments_μB": {"Ni1": 0.26, "Ni2": 0.11}, "spin_polarisation_at_fermi_level_percent_without_4f_moments": 13, "list_of_orders": [{"order": "parallel spins", "energy_meV_per_magnetic_atom": 0}, {"order": "spins opposed in all of the Ni1–Ni1 pairs at 5.74 Å", "energy_meV_per_magnetic_atom": 2.1}, {"order": "spins opposed in half of the Ni1–Ni1 pairs at 5.74 Å", "energy_meV_per_magnetic_atom": 3.2}, {"order": "no moments", "energy_meV_per_magnetic_atom": 4.6}]}, "structure": {"cell": {"a": 7.63, "b": 8.569, "c": 3.422}, "sites": [["Tm", "4i", 0, 0.2245, 0], ["Ni", "2c", 0.5, 0, 0.5], ["Ni", "4g", 0.2734, 0, 0], ["B", "4h", 0.1126, 0, 0.5], ["B", "8q", 0.2337, 0.3502, 0.5]], "relaxed_in": "r²SCAN", "starting_structure": "a calculated one from the Materials Project"}, "ground_state": {"method": "r²SCAN", "program": "our DFT code", "energy_above_hull_meV_per_atom": 0}, "notes_on_the_results": {"notes": ["By their coarse meshes of k-points, the list's energies can be several meV off.", "DFT often gives a metal weak moments, outside its 4f shells, that the real one lacks, so this one's may not be real.", "This is the lowest state found from eight collinear starts. The list's distances and energies, per magnetic atom, are from rougher runs with fewer k-points, on the structure relaxed from parallel spins. With the full k-points, and relaxed only where that promised a gain, the best other state lies 4.0 meV per magnetic atom higher. The atoms that count as magnetic here are 1/3 of the Ni."]}}